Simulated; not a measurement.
{"formula": "Pm6ZnSi2S14", "space_group": "P3", "property": "band gap", "method": {"name": "HSE06, without phonons or spin–orbit coupling", "program": "our DFT code", "known_error": "In our tests on six semiconductors with 4f electrons in the core, HSE06's gap was narrower than the measured one, mostly an edge of absorption, by 0.35 eV on average and by up to 0.6."}, "notes": ["HSE06's band edges were sought on its k-mesh, at points where the ground state's bands lie at or near their edges, and where its own levels pointed to a narrower gap. So a place that symmetry doesn't fix is usually taken from those bands, and is only rough.", "Real 4f levels can lie within the gap, and absorb light below it.", "Coordinates of k are in the reciprocal axes of the conventional cell.", "The remaining notes are on the crystal's structure and ground state.", "Pm is calculated as trivalent, with its 4f electrons held in the core, so their moment and levels are left out. Its PAW file is pslibrary's, regenerated with an added f projector that was set by agreement with VASP."], "values": {"band_gap_eV": 2.79, "gap_type": "indirect", "valence_top_at": "Γ", "conduction_bottom_at": "near k = (0.32, 0.32, 0)", "least_direct_gap_eV": 2.89, "least_direct_gap_at": "near k = (0.43, 0.12, 0)"}, "structure": {"cell": {"a": 10.117, "c": 5.703}, "sites": [["Pm", "3d", 0.1243, 0.356, 0], ["Pm", "3d", 0.3572, 0.232, 0.4954], ["Zn", "1a", 0, 0, 0.7508], ["Si", "1b", "1/3", "2/3", 0.4151], ["Si", "1c", "2/3", "1/3", 0.907], ["S", "1b", "1/3", "2/3", 0.7818], ["S", "1c", "2/3", "1/3", 0.2744], ["S", "3d", 0.0868, 0.2454, 0.5261], ["S", "3d", 0.1117, 0.5885, 0.2704], ["S", "3d", 0.2466, 0.1617, 0.0045], ["S", "3d", 0.5233, 0.1114, 0.7643]], "relaxed_in": "r²SCAN", "starting_structure": "a guess, made by putting other elements into another crystal's structure, and relaxing or resizing it with learned potentials"}, "ground_state": {"method": "r²SCAN", "program": "our DFT code", "energy_above_hull_meV_per_atom": 0, "band_gap_eV": 2.25, "magnetic_order_without_4f_moments": "none"}, "run_times": {"this_property": ["Our DFT code, HSE06 single point with band energies (23 atoms, 24 k-points, bands at 2 k-points): 8.9 min on 16 vCPUs (Intel Xeon)."]}}